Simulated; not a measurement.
{"formula": "Na2PO3F", "space_group": "P2_12_12_1", "property": "electric field gradients and quadrupole couplings", "method": {"name": "r²SCAN", "program": "dft", "known_error": "In our tests on 74 crystals, 83 quadrupole couplings of various elements lay typically 10% from the measured ones, and within 25% four times in five, though small ones can be far off."}, "notes": ["The gradients are for atoms at rest. Vzz is the tensor's principal value of largest size. A coupling is the size of eQVzz/h, for the isotope's tabulated quadrupole moment Q (Stone, IAEA, INDC(NDS)-0833, 2021). A site's number counts its element's sites in the structure's order.", "The remaining notes are on the crystal's structure and ground state.", "The gap in r²SCAN is typically 20 to 30% too narrow, by our tests."], "caution": "Some of these results are doubtful; see the notes after them.", "values": {"sites": {"Na1": {"Vzz_1e21_V_per_m2": -0.76, "asymmetry": 0.87, "Vzz_axis": "at 19° to its shortest bond (to O)", "isotope": "23Na", "quadrupole_coupling_size_MHz": 1.92, "highest_NQR_line_MHz": 1.08}, "Na2": {"Vzz_1e21_V_per_m2": -1.32, "asymmetry": 0.45, "Vzz_axis": "towards a neighbouring O", "isotope": "23Na", "quadrupole_coupling_size_MHz": 3.32, "highest_NQR_line_MHz": 1.71}, "Na3": {"Vzz_1e21_V_per_m2": -1.44, "asymmetry": 0.46, "Vzz_axis": "towards a neighbouring O", "isotope": "23Na", "quadrupole_coupling_size_MHz": 3.63, "highest_NQR_line_MHz": 1.88}, "Na4": {"Vzz_1e21_V_per_m2": 1.27, "asymmetry": 0.67, "Vzz_axis": "at 83° to its shortest bond (to O)", "isotope": "23Na", "quadrupole_coupling_size_MHz": 3.18, "highest_NQR_line_MHz": 1.71}, "P1": {"Vzz_1e21_V_per_m2": 9.78, "asymmetry": 0.03}, "P2": {"Vzz_1e21_V_per_m2": 9.23, "asymmetry": 0.05}, "O1": {"Vzz_1e21_V_per_m2": 7.51, "asymmetry": 0.37, "isotope": "17O", "quadrupole_coupling_size_MHz": 4.65, "highest_NQR_line_MHz": 1.36}, "O2": {"Vzz_1e21_V_per_m2": 7.5, "asymmetry": 0.35, "isotope": "17O", "quadrupole_coupling_size_MHz": 4.64, "highest_NQR_line_MHz": 1.36}, "O3": {"Vzz_1e21_V_per_m2": 8.08, "asymmetry": 0.31, "isotope": "17O", "quadrupole_coupling_size_MHz": 5.0, "highest_NQR_line_MHz": 1.47}, "O4": {"Vzz_1e21_V_per_m2": 8.06, "asymmetry": 0.2, "isotope": "17O", "quadrupole_coupling_size_MHz": 4.99, "highest_NQR_line_MHz": 1.48}, "O5": {"Vzz_1e21_V_per_m2": 8.06, "asymmetry": 0.19, "isotope": "17O", "quadrupole_coupling_size_MHz": 4.99, "highest_NQR_line_MHz": 1.49}, "O6": {"Vzz_1e21_V_per_m2": 7.53, "asymmetry": 0.23, "isotope": "17O", "quadrupole_coupling_size_MHz": 4.66, "highest_NQR_line_MHz": 1.38}, "F1": {"Vzz_1e21_V_per_m2": 16.1, "asymmetry": 0.12}, "F2": {"Vzz_1e21_V_per_m2": 16.4, "asymmetry": 0.05}}}, "structure": {"cell": {"a": 5.39, "b": 6.883, "c": 18.934}, "sites": [["Na", "4a", 0.2194, 0.0597, 0.3098], ["Na", "4a", 0.24, 0.7759, 0.1344], ["Na", "4a", 0.2306, 0.4129, 0.4628], ["Na", "4a", 0.2449, 0.2882, 0.1226], ["P", "4a", 0.198, 0.473, 0.7899], ["P", "4a", 0.2475, 0.0254, 0.968], ["O", "4a", 0.0079, 0.0378, 0.4367], ["O", "4a", 0.0251, 0.9567, 0.9262], ["O", "4a", 0.0789, 0.9475, 0.7014], ["O", "4a", 0.1882, 0.3794, 0.3392], ["O", "4a", 0.2135, 0.5214, 0.2144], ["O", "4a", 0.2252, -0.002, 0.0467], ["F", "4a", 0.1856, 0.7314, 0.3185], ["F", "4a", 0.2429, 0.2585, 0.9589]], "relaxed_in": "r²SCAN", "starting_structure": "a calculated one from the Materials Project"}, "ground_state": {"method": "r²SCAN", "program": "dft", "energy_above_hull_meV_per_atom": 15, "magnetic_order": "none"}, "notes_on_the_results": {"notes": ["Where the asymmetry is near 1, Vzz's sign and axis say little."]}, "run_times": {"this_property": ["r²SCAN single point with electric field gradients (56 atoms, 60 k-points): 39 s on 16 vCPUs (AMD EPYC)."]}}